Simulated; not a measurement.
{"formula": "Li2B3O4F3", "space_group": "P2_12_12_1", "property": "piezoelectric response", "method": {"name": "r²SCAN, from the Berry phases and stresses of strained cells, the Born charges and the vibrations at Γ, at 0 K", "program": "dft", "known_error": "In our tests of r²SCAN on three crystals like wurtzite, d₃₃ was 2 to 20% from the measured one, and a soft crystal's coefficients, or those whose electrons' and atoms' parts largely cancel, can be much further off."}, "notes": ["The coefficients are the independent ones of one domain, in Voigt's notation, with x along a and y in the plane of a and b. e is for a held strain, and d for a free crystal. Both change sign in the inverted crystal.", "The remaining notes are on the crystal's structure and ground state.", "The gap in r²SCAN is typically 20 to 30% too narrow, by our tests."], "structure": {"cell": {"a": 4.848, "b": 8.741, "c": 12.287}, "sites": [["Li", "4a", 0.0856, 0.1457, 0.1031], ["Li", "4a", 0.1697, 0.208, 0.5706], ["B", "4a", 0.0181, 0.921, 0.2689], ["B", "4a", 0.0877, 0.1809, 0.3401], ["B", "4a", 0.0934, 0.4684, 0.0381], ["O", "4a", 0.0296, 0.626, 0.0582], ["O", "4a", 0.0441, 0.3662, 0.1293], ["O", "4a", 0.0445, 0.8271, 0.1812], ["O", "4a", 0.0584, 0.0736, 0.2511], ["F", "4a", 0.0651, 0.9163, 0.5537], ["F", "4a", 0.126, 0.5477, 0.5046], ["F", "4a", 0.1208, 0.7915, 0.854]], "relaxed_in": "r²SCAN", "starting_structure": "a calculated one from the Materials Project"}, "values": {"largest_longitudinal_e_C_per_m2": 0.06, "largest_longitudinal_d_pC_per_N": 2.9, "largest_shear_d_pC_per_N": 8.6, "size_of_hydrostatic_d_pC_per_N": 0.0, "largest_longitudinal_g_mV_m_per_N": 79.4, "largest_thickness_coupling_k2_percent": 0.1, "largest_shear_thickness_coupling_k2_percent": 2.1, "largest_clamped_film_e31f_C_per_m2": 0.12, "largest_harvesting_figure_GPa": 0.35, "e_C_per_m2": {"e14": 0.05, "e25": -0.12, "e36": -0.08}, "d_pC_per_N": {"d14": 1.4, "d25": -8.0, "d36": -8.6}, "elastic_constants_GPa": {"C11": 31.7, "C12": 13.8, "C13": 10.5, "C22": 138, "C23": 49.3, "C33": 65.1, "C44": 32.9, "C55": 15.0, "C66": 9.2}}, "ground_state": {"method": "r²SCAN", "program": "dft", "energy_above_hull_meV_per_atom": 0, "magnetic_order": "none"}, "notes_on_the_results": {"notes": ["The longitudinal e is largest in size along (x, y, z) = (0.58, 0.58, 0.58), at −0.06 C/m². Of that, −0.01 comes from the electrons with the atoms held, and −0.05 from the atoms' shifts.", "A plate's most nearly longitudinal thickness vibration has a coupling k² of up to 0.1%, with the plate's normal along (x, y, z) = (0.82, 0.35, 0.46). Along it, the static permittivity with the cell held is 3.8, and the stiffness against stretching is 42 GPa. A shear thickness vibration's k² is up to 2.1%, with the normal along (x, y, z) = (0.00, 0.73, 0.68). Its motion is along (x, y, z) = (1.00, 0.00, 0.00), with an e of 0.10 C/m² in size and a stiffness at zero field of 11.9 GPa. The static permittivity along that normal is 4.5.", "In a film that its substrate holds in the plane, the transverse coefficient e₃₁,f, which is the charge on its faces for a stretch in the plane, is up to 0.12 C/m² in size, with the film's normal along (x, y, z) = (0.30, 0.94, 0.13). With that normal, e₃₁,f is +0.12 C/m² for a stretch along (x, y, z) = (0.71, −0.14, −0.69), against −0.10 for one across that. Of the +0.12, +0.01 comes from the electrons with the atoms held, and +0.11 from the atoms' shifts, to which the vibration at 355 cm⁻¹ (54% Li, 22% F and 21% O, by kinetic energy) gives +0.07. The harvesting figure e₃₁,f²/ε is up to 0.35 GPa, with the normal along (x, y, z) = (0.44, 0.88, 0.19), where the film's relative permittivity is 4.6.", "In size, the largest longitudinal d is 2.9 pC/N, along (x, y, z) = (0.58, 0.58, 0.58). The largest voltage coefficient g of a plate with electrodes on its faces, which is d over the free crystal's permittivity, both along its normal, is 79.4 mV m/N, along (x, y, z) = (0.61, 0.54, 0.58). The largest shear coefficient of any cut is 8.6 pC/N in size, with the field along c, and the shear in the plane normal to the field. The crystal isn't polar, so an equal pressure on all sides gives no polarisation."]}, "run_times": {"this_property": ["r²SCAN DFPT Γ-point phonons, permittivity and Born charges with their ground state (48 atoms, 24 k-points, further k-points of its own for the field's response): 1.9 min on 16 vCPUs (AMD EPYC).", "r²SCAN single point with Berry-phase polarisation (48 atoms, 30 k-points): 21 s on 4 vCPUs (AMD EPYC).", "r²SCAN single point with Berry-phase polarisation, 6 runs (48 atoms, 30 k-points): 7 to 10 s each on 16 vCPUs (AMD EPYC), summing to 52 s.", "Together these used 46 vCPU-minutes."]}}